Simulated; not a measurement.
{"formula": "Ni9Zn2Sb", "space_group": "P4/mmm", "property": "plasma frequency and Fermi velocity", "method": {"name": "r²SCAN", "program": "The DFT code and BoltzTraP2 26.3.1", "known_error": "In our tests on 28 metals, its plasma frequencies missed the measured ones by 13% in the median and were mostly too high, most of all in the magnets Fe and FeSn, at 1.7 and 2.6 times the measured."}, "notes": ["BoltzTraP2 interpolated the bands from 1235 irreducible k-points. The sums over the Fermi surface are at 300 K, without spin–orbit coupling. The plasma frequency is Drude's, unscreened. All electrons are taken to have one mean free path λ, which isn't calculated. Correlations that make electrons heavier are left out.", "These are the figures of the magnetic order that is given, and can change much with that order.", "The remaining notes are on the crystal's structure and ground state.", "r²SCAN can give a metal moments that are too large, or that the real one lacks, and can choose the wrong order."], "caution": "The crystal's structure or ground state is in some doubt; see the notes after the results.", "values": {"plasma_frequency_eV": 2.75, "rms_fermi_velocity_1e5_m_per_s": 2.42, "resistivity_times_mean_free_path_1e-16_ohm_m2": 18.0, "lowest_plasma_frequency_eV": 1.98, "highest_plasma_frequency_eV": 3.06, "resistivity_times_mean_free_path_along_best_axis_1e-16_ohm_m2": 14.6, "resistivity_times_mean_free_path_along_worst_axis_1e-16_ohm_m2": 33.9}, "structure": {"cell": {"a": 3.615, "c": 10.602}, "sites": [["Ni", "1a", 0, 0, 0], ["Ni", "2e", 0, 0.5, 0.5], ["Ni", "2g", 0, 0, 0.3375], ["Ni", "4i", 0, 0.5, 0.1772], ["Zn", "2h", 0.5, 0.5, 0.3399], ["Sb", "1c", 0.5, 0.5, 0]], "relaxed_in": "r²SCAN", "starting_structure": "a calculated one from the Alexandria database"}, "ground_state": {"method": "r²SCAN", "program": "dft", "energy_above_hull_meV_per_atom": 21, "magnetic_order": "antiferromagnetic", "kind_of_order_is_decided_in_this_method": false}, "notes_on_the_results": {"notes": ["The plasma frequency is 3.06 eV in the ab plane and 1.98 along c, with a root mean square of 2.75. On their own k-mesh, these sums have 0.57 states per eV and atom at the Fermi level.", "The resistivity times λ is 14.6 × 10⁻¹⁶ Ω m² in the ab plane and 33.9 along c, with a harmonic mean of 18.0.", "The remaining notes are on the crystal's structure and ground state.", "The magnetic order is undecided, since the lowest states are too close to rank with confidence."]}, "run_times": {"this_property": ["r²SCAN single point with band energies, 20 runs (24 atoms, 392 k-points, spin-polarised): from 49 s (bands at 100 k-points) to 2.5 min (bands at 160 k-points) on 16 vCPUs (AMD EPYC), summing to 37 min.", "BoltzTraP2, band interpolation and Boltzmann transport, 5 runs (24 atoms, 42 bands): from 8 s (45 irreducible k-points) to 26 s (1,235 irreducible k-points) on 4 vCPUs (AMD EPYC), summing to 61 s.", "Together these used 9.8 vCPU-hours."]}}